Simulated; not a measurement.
{"formula": "ErZn2", "space_group": "Imma", "property": "orbital make-up of the electronic states", "method": {"name": "r²SCAN, with Löwdin's projections of the states", "program": "our DFT code", "known_error": "In our tests on 61 crystals, our DFT code and VASP agreed within 0.05 eV on a centre and 1 point on a share nine times in ten, but another choice of orbitals often changes a share by 10 to 60% of itself, and typically moves a centre by 0.1 eV, or by 0.3 for an early metal's d and 0.7 for a metal's p."}, "notes": ["Our DFT code projects the states on free atoms' orbitals, made orthogonal by Löwdin's method, and our own script averages over energy, so counts and shares are approximate.", "A shell's centre is the mean energy of the middle 80% of its filled states, over all its element's atoms, and its marks are the means around their 10% and 90% points. Its count includes its share of the bonds, so a formally empty shell has one too.", "In our tests against measurement (in arXiv:1505.05245 and arXiv:2007.11150), r²SCAN put the d states of Zn and Cd 1.6 to 3.2 eV too high.", "Energies are from the Fermi level, and states are counted down to −17 eV. A shell may have gaps between its marks, so its centre is a mean and needn't be a level. Weight in a distant band can pull a mark far out, and the centre too.", "Densities of states are of both spins, and are converged to about 5%, except beside narrow peaks and in dips. Those at the Fermi level are averaged over about 0.1 eV, so beside a steep edge they take in its tail.", "The rest of the states lies in shells that aren't named, such as most elements' outer s, or in no orbital, as between the atoms. Most metals' empty p shells aren't projected on, so their neighbours' counts and shares take in part of that weight.", "The d shell of Er is wide enough to take in part of the neighbours' states, so its weight in the filled states and at the Fermi level can be too high.", "The remaining notes are on the crystal's structure and ground state.", "Er is calculated as trivalent, with its 4f electrons held in the core, so their moment and levels are left out. Its PAW file is pslibrary's, regenerated with an added f projector that was set by agreement with VASP."], "caution": "The crystal's structure or ground state is in some doubt; see the notes after the results.", "values": {"filled_shells": {"Er 5d": {"electrons_per_atom": 2.7, "centre_eV": -2.02, "lower_mark_eV": -5.9, "upper_mark_eV": -0.3}, "Zn 3d": {"electrons_per_atom": 9.9, "centre_eV": -7.28, "lower_mark_eV": -7.7, "upper_mark_eV": -6.8}}, "states_at_the_fermi_level_per_eV_per_atom": 0.48, "mean_states_per_eV_per_atom_in_ranges_from_the_fermi_level": {"−1.5 to 0 eV": 0.57, "−0.3 to 0 eV": 0.6, "0 to 0.3 eV": 0.47, "0 to 1.5 eV": 0.47}, "shares_at_the_fermi_level_percent": {"Er 5d": 66, "Zn 3d": 2, "the rest": 32}, "states_at_the_fermi_level_per_eV_per_atom_of_its_element": {"Er 5d": 0.95, "Zn 3d": 0.012}}, "structure": {"cell": {"a": 4.389, "b": 6.957, "c": 7.489}, "sites": [["Er", "4e", 0, 0.25, 0.0277], ["Zn", "8h", 0, 0.0415, 0.666]], "relaxed_in": "r²SCAN", "starting_structure": "a calculated one from the Materials Project"}, "ground_state": {"method": "r²SCAN", "program": "our DFT code", "energy_above_hull_meV_per_atom": 0, "magnetic_order_without_4f_moments": "none"}, "notes_on_the_results": {"notes": ["Within 1.5 eV of the Fermi level the density of states, per eV and atom and averaged over about 0.1 eV, is highest (0.75) at −0.60 eV. It stays above half of that from −1.53 to +1.08 eV. Within 1.5 eV of the Fermi level it is lowest (0.28) at +1.40 eV.", "The remaining notes are on the crystal's structure and ground state.", "Learned potentials relaxed some other structures of this formula and put them higher, and DFT didn't calculate them, so one may still be lower."]}, "run_times": {"this_property": ["Our DFT code, r²SCAN single point with density of states (6 atoms, 9×9×9 k-mesh, 17×17×17 k-mesh for the density of states): 22 s on 16 vCPUs (AMD EPYC)."]}}